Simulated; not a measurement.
{"formula": "Ba2InNbO6", "space_group": "P4/mmm", "property": "elastic stiffness", "method": {"name": "r²SCAN, from the stresses under strains of about 1% with the atoms relaxed, at 0 K", "program": "dft", "known_error": "In our tests of r²SCAN on semiconductors and insulators without moments, the bulk modulus was typically 6% from the measured one (167 crystals), and the shear modulus 4%, mostly too high (57). The strained cells have tetrahedra with Blöchl's correction."}, "notes": ["The constants are the independent ones, in Voigt's notation, with x along a and y in the plane of a and b.", "The first three moduli are a polycrystal's, as Hill's means of Reuss's and Voigt's bounds, and they give the sound speeds and the Debye temperature. The hydrostatic bulk modulus is a single crystal's, in the limit of zero pressure. The minimum conductivity is Cahill's estimate of what vibrations alone would carry in the same solid fully disordered, at high temperature, and isn't the crystal's.", "An elastically stable crystal can still have unstable vibrations.", "The remaining notes are on the crystal's structure and ground state.", "The gap of an oxide of Zn, Cd, In or tetravalent Sn in r²SCAN is often half the real one."], "values": {"bulk_modulus_GPa": 149, "shear_modulus_GPa": 87.0, "young_modulus_GPa": 219, "poisson_ratio": 0.26, "elastically_stable": true, "elastic_constants_GPa": {"C11": 296, "C12": 95.9, "C13": 84.2, "C33": 234, "C44": 79.4, "C66": 91.7}, "density_g_per_cm3": 6.64, "hydrostatic_bulk_modulus_GPa": 148, "bulk_modulus_bounds_GPa": [148, 150], "shear_modulus_bounds_GPa": [86.6, 87.5], "universal_anisotropy_index": 0.07, "bulk_over_shear_modulus": 1.72, "young_moduli_along_x_y_z_GPa": [249, 249, 198], "linear_compressibilities_along_x_y_z_per_TPa": [1.93, 1.93, 2.88], "longitudinal_sound_speed_km_per_s": 6.32, "transverse_sound_speed_km_per_s": 3.62, "mean_sound_speed_km_per_s": 4.02, "debye_temperature_K": 491, "minimum_lattice_thermal_conductivity_W_per_m_K": 1.3}, "structure": {"cell": {"a": 4.141, "c": 8.43}, "sites": [["Ba", "2g", 0, 0, 0.2321], ["In", "1c", 0.5, 0.5, 0], ["Nb", "1d", 0.5, 0.5, 0.5], ["O", "2e", 0, 0.5, 0.5], ["O", "2f", 0, 0.5, 0], ["O", "2h", 0.5, 0.5, 0.2712]], "relaxed_in": "r²SCAN", "starting_structure": "a calculated one from the Alexandria database"}, "ground_state": {"method": "r²SCAN", "program": "dft", "energy_above_hull_meV_per_atom": 64, "magnetic_order": "none"}, "notes_on_the_results": {"notes": ["The remaining notes are on the crystal's structure and ground state.", "The crystal lies 64 meV per atom above another structure of this formula, one from the Materials Project in space group Fm-3m."]}, "run_times": {"this_property": ["r²SCAN relaxation in a fixed cell for the elastic constants, 4 runs (10 atoms, 2,048 k-points): from 22 s (5 steps) to 38 s (4 steps) on 16 vCPUs, summing to 1.9 min."]}}